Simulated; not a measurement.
{"formula": "CuScW2O8", "space_group": "P-1", "property": "infrared spectrum", "method": {"name": "r²SCAN, from the harmonic vibrations at Γ and the Born charges", "program": "dft", "known_error": "In our tests of r²SCAN on 200 measured infrared and Raman lines of 41 crystals, half of the frequencies were within 1.6% and nine in ten within 7%, soft ones worst, but no intensity was compared with a measurement."}, "notes": ["By symmetry, the optical modes are 15Ag, seen in Raman spectra alone; and 18Au, seen in infrared spectra alone.", "Only a few kinds of bond are examined in naming a mode's motion, so it may also stretch others.", "The lines are at their harmonic, transverse frequencies. Stability away from Γ wasn't calculated. Intensities are areas, averaged over directions and for a mole of the formula as it's written. A relative one has the largest as 100, and is null where symmetry forbids the line. Only the main shares of the kinetic energy are given.", "The values leave out spin–orbit coupling.", "The remaining notes are on the crystal's structure and ground state.", "r²SCAN binds monovalent Cu in oxides too weakly against divalent Cu and the metal, by about 0.1 eV for each Cu atom in our test against measurement. So it makes Cu₂O unstable against CuO and Cu, though the real one is stable.", "r²SCAN puts Cu's and Ag's filled d levels too high, so such a compound's gap is typically 0.8 to 1.5 eV too narrow, and can close."], "caution": "Some of these results are doubtful; see the notes after them.", "values": {"infrared_active_lines": 18, "strongest_line_cm-1": 779, "its_intensity_km_per_mol": 2362, "total_intensity_km_per_mol": 13452, "highest_polar_longitudinal_frequency_cm-1": 911, "lines": [{"frequency_cm-1": 13, "symmetry": "Au", "relative_intensity": 2, "raman_active": false, "kinetic_energy": "Cu 88%"}, {"frequency_cm-1": 91, "symmetry": "Au", "relative_intensity": 2, "raman_active": false, "kinetic_energy": "Cu 89%"}, {"frequency_cm-1": 114, "symmetry": "Ag", "relative_intensity": null, "raman_active": true, "kinetic_energy": "W 88%"}, {"frequency_cm-1": 138, "symmetry": "Au", "relative_intensity": 10, "raman_active": false, "kinetic_energy": "O 50%, Sc 42%"}, {"frequency_cm-1": 154, "symmetry": "Ag", "relative_intensity": null, "raman_active": true, "kinetic_energy": "W 76%, O 24%"}, {"frequency_cm-1": 164, "symmetry": "Ag", "relative_intensity": null, "raman_active": true, "kinetic_energy": "O 80%, W 20%"}, {"frequency_cm-1": 202, "symmetry": "Au", "relative_intensity": 29, "raman_active": false, "kinetic_energy": "Sc 47%, O 39%"}, {"frequency_cm-1": 229, "symmetry": "Au", "relative_intensity": 4, "raman_active": false, "kinetic_energy": "Sc 45%, O 32%"}, {"frequency_cm-1": 230, "symmetry": "Ag", "relative_intensity": null, "raman_active": true, "kinetic_energy": "W 68%, O 32%"}, {"frequency_cm-1": 235, "symmetry": "Au", "relative_intensity": 44, "raman_active": false, "kinetic_energy": "Sc 53%, O 46%"}, {"frequency_cm-1": 246, "symmetry": "Ag", "relative_intensity": null, "raman_active": true, "kinetic_energy": "O 85%"}, {"frequency_cm-1": 255, "symmetry": "Au", "relative_intensity": 21, "raman_active": false, "kinetic_energy": "O 41%, Sc 31%, Cu 20%"}, {"frequency_cm-1": 261, "symmetry": "Ag", "relative_intensity": null, "raman_active": true, "kinetic_energy": "O 100%"}, {"frequency_cm-1": 268, "symmetry": "Au", "relative_intensity": 20, "raman_active": false, "kinetic_energy": "O 82%"}, {"frequency_cm-1": 286, "symmetry": "Au", "relative_intensity": 19, "raman_active": false, "kinetic_energy": "O 67%"}, {"frequency_cm-1": 307, "symmetry": "Au", "relative_intensity": 41, "raman_active": false, "kinetic_energy": "O 68%"}, {"frequency_cm-1": 312, "symmetry": "Ag", "relative_intensity": null, "raman_active": true, "kinetic_energy": "O 93%"}, {"frequency_cm-1": 344, "symmetry": "Au", "relative_intensity": 33, "raman_active": false, "kinetic_energy": "O 74%, Sc 19%"}, {"frequency_cm-1": 370, "symmetry": "Ag", "relative_intensity": null, "raman_active": true, "kinetic_energy": "O 96%"}, {"frequency_cm-1": 390, "symmetry": "Ag", "relative_intensity": null, "raman_active": true, "kinetic_energy": "O 96%"}, {"frequency_cm-1": 400, "symmetry": "Au", "relative_intensity": 30, "raman_active": false, "kinetic_energy": "O 86%"}, {"frequency_cm-1": 406, "symmetry": "Au", "relative_intensity": 22, "raman_active": false, "kinetic_energy": "O 91%"}, {"frequency_cm-1": 459, "symmetry": "Au", "relative_intensity": 20, "raman_active": false, "kinetic_energy": "O 82%"}, {"frequency_cm-1": 486, "symmetry": "Ag", "relative_intensity": null, "raman_active": true, "kinetic_energy": "O 99%"}, {"frequency_cm-1": 527, "symmetry": "Ag", "relative_intensity": null, "raman_active": true, "kinetic_energy": "O 100%", "motion": "stretches W–O"}, {"frequency_cm-1": 554, "symmetry": "Au", "relative_intensity": 78, "raman_active": false, "kinetic_energy": "O 90%", "motion": "stretches W–O"}, {"frequency_cm-1": 631, "symmetry": "Ag", "relative_intensity": null, "raman_active": true, "kinetic_energy": "O 98%", "motion": "stretches W–O"}, {"frequency_cm-1": 770, "symmetry": "Au", "relative_intensity": 75, "raman_active": false, "kinetic_energy": "O 91%", "motion": "stretches W–O"}, {"frequency_cm-1": 771, "symmetry": "Ag", "relative_intensity": null, "raman_active": true, "kinetic_energy": "O 91%", "motion": "stretches W–O"}, {"frequency_cm-1": 779, "symmetry": "Au", "relative_intensity": 100, "raman_active": false, "kinetic_energy": "O 89%", "motion": "stretches W–O"}, {"frequency_cm-1": 819, "symmetry": "Ag", "relative_intensity": null, "raman_active": true, "kinetic_energy": "O 97%", "motion": "stretches W–O and Cu–O"}, {"frequency_cm-1": 871, "symmetry": "Au", "relative_intensity": 19, "raman_active": false, "kinetic_energy": "O 98%", "motion": "stretches W–O"}, {"frequency_cm-1": 909, "symmetry": "Ag", "relative_intensity": null, "raman_active": true, "kinetic_energy": "O 97%", "motion": "stretches W–O"}]}, "structure": {"cell": {"a": 4.983, "b": 5.815, "c": 5.874, "alpha": 69.3, "beta": 65.46, "gamma": 89.54}, "sites": [["Cu", "1a", 0, 0, 0], ["Sc", "1e", 0.5, 0.5, 0], ["W", "2i", 0.2581, 0.8197, 0.4863], ["O", "2i", 0.1678, 0.1767, 0.2967], ["O", "2i", 0.2521, 0.6954, 0.251], ["O", "2i", 0.2784, 0.5617, 0.7531], ["O", "2i", 0.343, 0.0324, 0.7026]], "relaxed_in": "r²SCAN", "starting_structure": "a calculated one from the Alexandria database"}, "ground_state": {"method": "r²SCAN", "program": "dft", "energy_above_hull_meV_per_atom": 28, "magnetic_order": "none"}, "notes_on_the_results": {"notes": ["The Born charges, as means over directions and each element's atoms, are 0.70 for Cu, 5.00 for Sc, 6.11 for W and −2.24 for O. A line's dipole needn't follow from the mean Born charges, since their principal values run from −0.12 to 1.37 for Cu, from 3.88 to 6.40 for Sc and from −4.76 to −0.88 for O.", "The polar mode at 13 cm⁻¹ is so soft that a small error in the forces would move it far.", "The lowest vibration at Γ, at 13 cm⁻¹, is too near zero to tell whether the crystal would distort.", "The remaining notes are on the crystal's structure and ground state.", "Another structure of this formula, one from the Materials Project in space group C2/c, lies 26 meV per atom below the crystal."]}, "run_times": {"this_property": ["r²SCAN DFPT Γ-point phonons, permittivity and Born charges with their ground state (12 atoms, 180 k-points, further k-points of its own for the field's response): 1.8 min on 16 vCPUs (Intel Xeon).", "r²SCAN DFPT Γ-point phonons with their ground state (12 atoms, 720 k-points): 81 s on 16 vCPUs (AMD EPYC).", "Together these used 50 vCPU-minutes."]}}